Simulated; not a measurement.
{"formula": "Ca2BiSbO6", "space_group": "R3", "property": "second-order optical susceptibility", "method": {"name": "r²SCAN perturbation theory to third order, for the electrons at low frequency with the ions held", "program": "The DFT code, with our own scripts for the figures over directions", "known_error": "In our tests on 17 crystals with gaps over 1.5 eV in r²SCAN, a main entry was typically 15% from the one measured with infrared light and at worst 3 times it, in NaNO₂, and small entries were far rougher."}, "notes": ["The response has local fields but no excitons, and keeps r²SCAN's own gap, which is about 3.3 eV on its k-mesh, though a mesh can miss the band edges.", "d is half of χ⁽²⁾, in Voigt's notation with x along a and z along c. Symmetry, and Kleinman's at low frequency, gives the entries that aren't listed, and all change sign in the inverted crystal.", "A powder's d is Kurtz and Perry's root mean square over orientations, which ignores phase matching. The largest d is a size, without its sign.", "Where a cation has a lone pair, as Pb, Bi and Sn can, r²SCAN can greatly overstate the polar distortion, as it did in PbTiO₃ and Sn₂P₂S₆.", "The tests that give the known error had no compound of Bi.", "The values leave out spin–orbit coupling.", "The remaining notes are on the crystal's structure and ground state.", "With spin–orbit coupling a gap in r²SCAN is usually too narrow, so it needn't be nearer the real one than the gap without."], "values": {"powder_d_pm_per_V": 3.88, "largest_d_with_pump_and_harmonic_polarised_alike_pm_per_V": 5.81, "light_polarised_for_that_d": "along c", "d_pm_per_V": {"d33": -5.81, "d31": -2.25, "d22": 1.07, "d11": 0.8}, "refractive_indices_for_light_polarised": {"across c": 2.116, "along c": 2.106}, "miller_ratio_pm_per_V": 0.094}, "structure": {"cell": {"a": 5.733, "c": 14.983}, "sites": [["Ca", "3a", 0, 0, 0], ["Ca", "3a", 0, 0, 0.4904], ["Bi", "3a", 0, 0, 0.2196], ["Sb", "3a", 0, 0, 0.7064], ["O", "9b", 0.0155, 0.3912, 0.4386], ["O", "9b", 0.0721, 0.6899, 0.2853]], "relaxed_in": "r²SCAN", "starting_structure": "a calculated one from the Alexandria database"}, "ground_state": {"method": "r²SCAN", "program": "dft", "energy_above_hull_meV_per_atom": 43, "magnetic_order": "none"}, "notes_on_the_results": {"notes": ["Miller's ratio is the powder's d over the cube of the mean linear susceptibility. The run bounds its own numerical error at 0.04 pm/V in an entry of d.", "The remaining notes are on the crystal's structure and ground state.", "Without spin–orbit coupling, a wide gap in r²SCAN of an oxide of Bi is typically within about 10% of the measured edge of absorption."]}, "run_times": {"this_property": ["r²SCAN DFPT Raman tensors and χ⁽²⁾ with their ground state (10 atoms, 3×3×3 k-mesh, 4×4×4 k-mesh for the density and further k-points of its own for the field's response): 48 s on 16 vCPUs (Intel Xeon)."]}}